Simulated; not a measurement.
{"formula": "Co6AgP4", "space_group": "P-6m2", "property": "magnetocrystalline anisotropy and orbital moments", "method": {"name": "r²SCAN with spin–orbit coupling, in the projected form, by second variation, summed by tetrahedra, without the spins' canting", "program": "dft", "known_error": "On 20 ferromagnetic metals in our tests, given their measured structures and orders, it had the measured easy direction for 16 and the anisotropy constant within a factor of two for 10, but another order can reverse its sign. r²SCAN has no unique form for spins that can tilt. On 60 random magnets with small cells, in the DFT code but with smearing, older PAW data and coarser k-meshes, the spin–orbit part in its multicollinear form, which we trust less, differed from the projected form's by a median of 21%, and had the other sign for 6."}, "notes": ["The anisotropy is for 0 K, and includes the dipolar energy. We haven't tested the orbital moments against measurements.", "The remaining notes are on the crystal's structure and ground state.", "r²SCAN puts the magnetic metals Cr, Fe and Co too low in energy beside many of their compounds, so one that has been made can seem unstable, most of all where that element is among its competing phases.", "r²SCAN can give a metal moments that are too large, or that the real one lacks, and can choose the wrong order."], "values": {"anisotropy_constant_MJ_per_m3": -0.016, "anisotropy_energy_meV_per_magnetic_atom": -0.0041, "easy_plane_at_right_angles_to": "c", "direction_is_clear_of_the_k_point_error": true, "orbital_moments_μB": {"spins along c": {"Co1": 0.023}, "spins along a": {"Co1": 0.007}}}, "structure": {"cell": {"a": 6.553, "c": 3.316}, "sites": [["Co", "3j", 0.5362, 0.4638, 0], ["Co", "3k", 0.1981, 0.8019, 0.5], ["Ag", "1a", 0, 0, 0], ["P", "1c", "1/3", "2/3", 0], ["P", "3k", 0.8131, 0.1869, 0.5]], "relaxed_in": "r²SCAN", "starting_structure": "a calculated one from the Open Quantum Materials Database"}, "ground_state": {"method": "r²SCAN", "program": "dft", "energy_above_hull_meV_per_atom": 56, "magnetic_order": "antiferromagnetic"}, "notes_on_the_results": {"notes": ["In the calculated order, spins are parallel out to 2.56 Å, and opposed in all of the Co1–Co1 pairs at 3.32 Å and in 2/3 at 3.99 Å. An element's sites are numbered as they come in the structure. The real crystal's pattern can be another.", "Spin–orbit coupling is added to the collinear state by second variation. In r²SCAN the spin moments within atomic spheres are Co1 ±0.58 and ±0.48 μB.", "The spins lie in the plane at right angles to c. Along c they cost 0.0041 meV per magnetic atom more, so K = −0.0159 MJ/m³, to within about 0.0020 from the k-points and how they are summed. The order has less symmetry than the crystal, and this is for the domain whose spins are reversed by the shortest step along [110] and kept by that along a.", "In meV per magnetic atom, the energy along a less that along c is made of −0.0011 from spin–orbit coupling in second variation with smearing, −0.0009 from removing the smearing and −0.0021 from the dipolar fields between the atoms (without a sample's shape). Half the change in each element's spin–orbit energy is Co −0.0022, Ag −0.0001, P +0.0008. That splits what two elements cause together equally between them, and would add up to the first part if second order were exact. The shares leave out what removing the smearing adds, so they are at best a rough guide to which element causes the anisotropy.", "Orbital moments are means over a site's atoms, projected on orthogonalised (Löwdin) atomic orbitals, in second variation, and positive where parallel to the atom's spin.", "The dipolar part is summed over the spin density of the run without spin–orbit coupling. It leaves out each atom's field on itself, taking an atom to be all the points that lie nearest to it.", "In its projected form, r²SCAN sees the spin density only along the direction that is being tested, so a tilt of the spins away from that direction has no exchange field. Symmetry lets the spins cant when they lie along some of these directions. The projected form leaves out the energy of that canting, which can exceed the whole anisotropy, and reverse its sign.", "The finest k-mesh has 1,728 points. The directions' energies are summed on it by tetrahedra, which have no smearing but converge more slowly with the k-mesh. The density, the spin and orbital moments and the elements' shares have a Gaussian smearing of 0.1 eV. The PAW data and the cutoff, of 561 eV, are the defaults of the DFT code."]}, "run_times": {"this_property": ["r²SCAN single point (22 atoms, 6×6×6 k-mesh, spin-polarised): 86 s on 8 vCPUs (Intel Xeon).", "NumPy and SciPy, dipolar sum over the spin density: 13 s on 8 vCPUs (Intel Xeon).", "r²SCAN single point with force-theorem magnetic anisotropy, continued from the converged state (22 atoms, 6×6×6 k-mesh, 12×12×12 k-mesh for the non-self-consistent bands, spin-polarised): 22 min on 8 vCPUs (Intel Xeon).", "Together these used 3.2 vCPU-hours."]}}